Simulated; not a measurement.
{"formula": "Fe0.75Mn0.25B4", "space_group": "Pnnm", "property": "random alloy", "of": {"alloy": "Fe1-xMnxB4", "x": 0.25}, "method": {"name": "r²SCAN on a special quasirandom cell of 80 atoms, at 0 K and without the entropy of mixing", "program": "The DFT code, and icet 4.0 for the arrangement", "known_error": "We have no test on such alloys, and in our tests on eight alloys of two metals, the mixing energy missed the measured or fitted one by 17 meV per atom on average, and by 48 in Cu–Au."}, "notes": ["In our tests two codes' mixing energies differed by up to 1.3 meV per atom, which here would be 0.03 eV in the interaction parameter.", "In our tests on metals, r²SCAN made strong magnets' moments 14% too large on average, and gave moments to many that have no magnetic order, which can also shift a mixing energy.", "The cell holds only 4 Mn atoms, so it is a rough stand-in for a random alloy.", "The distances are means over each shared site's 12 nearest atoms.", "r²SCAN puts the magnetic metals Cr, Fe and Co too low in energy beside many of their compounds, so one that has been made can seem unstable, most of all where that element is among its competing phases. In our tests, the formation energies of CoSb, Co₂P, Zr₂Co, HfCo₂, FeGe, FeSi and Cr₃Si lay about 0.1 to 0.2 eV per atom above measured ones, but those of Pt's alloys with Cr or Fe (CrPt₃, FePt, FePt₃ and Fe₃Pt) lay about as far below."], "structure": {"cell": {"a": 4.543, "b": 5.271, "c": 2.98}, "sites": [[{"Fe": 0.75, "Mn": 0.25}, "2a", 0, 0, 0], ["B", "4g", 0.1619, 0.3725, 0], ["B", "4g", 0.2449, 0.687, 0]], "relaxed_in": "r²SCAN", "starting_structure": "one between the relaxed FeB4 and MnB4, both begun in the structure of FeB4, which is a measured one from the Crystallography Open Database"}, "values": {"mixing_energy_meV_per_atom": 3.1, "interaction_parameter_eV_per_shared_site": 0.084, "formation_energy_eV_per_atom": -0.125, "net_spin_moment_μB_per_atom": 0.04, "mean_sizes_of_spin_moments_in_atomic_spheres_μB": {"Fe": 0.2, "Mn": 0.68}, "density_g_per_cm3": 4.6, "volume_Å3_per_atom": 7.14, "volume_above_vegards_law_percent": 0.1, "mean_nearest_neighbour_distances_Å": {"Fe–B": 2.14, "Mn–B": 2.14}}, "ground_state": {"method": "r²SCAN", "program": "dft", "energy_above_hull_meV_per_atom": 14}, "notes_on_the_results": {"notes": ["Among measured and predicted phases the hull is of B, FeB (Cmcm) and MnB4 (Pnnm), and lies 11 meV per atom below the end members in this structure, from which the mixing energy is taken.", "The mixing energy takes the end members on the cell's own k-points, and would be 3.2 meV per atom with them on their usual meshes. In our tests on small cells of metals, the k-points left errors of up to 4 meV per atom in the mixing energy.", "The cell's spins were started in the ferromagnetic order that was found for FeB4. Another cell, which was started in MnB4's order, gave a mixing energy of 3.1 meV per atom, at x = 0.25. No other start was tried, so a lower state may exist, and a real alloy's spins may be disordered. The mixing energy is taken from each end member's own lowest state, which for MnB4 is antiferromagnetic.", "FeB4 has no spin on some or all of the sites of Mn, whose spins were started in both directions, which needn't be their own order.", "Of its spins, 2 of the 4 on Mn ended against the net moment, and none had turned over.", "The structure is the supercell's average, in FeB4's symmetry, and the atoms lie up to 0.11 Å from its sites. A learned potential took the relaxation's first steps, and DFT finished it.", "The formation energy is relative to ferromagnetic bcc Fe, antiferromagnetic δ-Mn (lower in r²SCAN than its usual form) and α-rhombohedral B."]}, "run_times": {"this_property": ["r²SCAN single point, 16 runs: from 6 s (10 atoms, 144 k-points, spin-polarised) to 38 s (20 atoms, 336 k-points, spin-polarised, light settings) on 4 vCPUs, summing to 4.3 min.", "r²SCAN single point (20 atoms, 360 k-points, spin-polarised, light settings): 3 s on one H100 GPU.", "r²SCAN single point, 5 runs (spin-polarised, light settings): from 4 s (10 atoms, 686 k-points) to 13 s (20 atoms, 324 k-points) on 16 vCPUs (AMD EPYC), summing to 47 s.", "r²SCAN relaxation (10 atoms, 540 k-points, spin-polarised, 7 steps): 8 s on 16 vCPUs (AMD EPYC).", "r²SCAN relaxation (10 atoms, 1,232 k-points, 7 steps): 16 s on 4 vCPUs (Intel Xeon 6975P-C).", "r²SCAN single point, 2 runs (10 atoms, spin-polarised, light settings): 1.7 min (648 k-points) and 2.9 min (540 k-points) on 4 vCPUs (Intel Xeon 6975P-C).", "r²SCAN single point with band energies (10 atoms, 1,232 k-points, bands at 490 k-points, spin-polarised): 9 s on 16 vCPUs (AMD EPYC).", "The learned potential PET-OMat, first guess at the structure, which DFT may not use (10 atoms): 9 s on 4 vCPUs (AMD EPYC).", "r²SCAN single point, 12 runs (10 atoms): from 7 s (588 k-points, light settings) to 16 s (768 k-points, spin-polarised, light settings) on 4 vCPUs (Intel Xeon), summing to 2.5 min.", "r²SCAN single point, 21 runs (spin-polarised): from 5 s (20 atoms, 324 k-points, light settings) to 10 min (80 atoms, 192 k-points) on 16 vCPUs, summing to 19 min.", "r²SCAN relaxation, 5 runs (spin-polarised): from 6 s (10 atoms, 540 k-points, 6 steps) to 8.1 min (80 atoms, 4×4×4 k-mesh, 5 steps) on 16 vCPUs, summing to 15 min.", "r²SCAN single point with band energies (10 atoms, 1,232 k-points, bands at 756 k-points, spin-polarised): 38 s on 16 vCPUs (Intel Xeon).", "The learned potential PET-OMat, relaxations of the shaken end members, with the choice of their supercell (80 atoms): 26 s on 4 vCPUs (AMD EPYC).", "icet and the learned potential PET-OMat, search for a special quasirandom structure, and its relaxation to start DFT from (80 atoms): 45 s on 4 vCPUs (AMD EPYC).", "r²SCAN relaxation, unconverged, 2 runs (80 atoms, 4×4×4 k-mesh, spin-polarised): 12 min (6 steps) and 14 min (7 steps) on 16 vCPUs (Intel Xeon).", "Together these used 17 vCPU-hours and 3 s of an H100.", "Its runs, timed or not, include those on its pure end members."]}}